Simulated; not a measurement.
{"formula": "RhSbP", "space_group": "P2_1/c", "property": "dielectric response", "method": {"name": "r²SCAN perturbation theory, at 0 K", "program": "dft"}, "notes": ["In our tests on crystals that have gaps under 1.5 eV and no Pb or Bi, the electronic permittivity was up to 40% off.", "The indices and the reflectance, at normal incidence, hold well below the gap and above the vibrations, and the polarisability is by Clausius and Mossotti's relation. A single permittivity is a mean over directions, and the single index and the reflectance follow from the mean electronic permittivity. The principal indices are listed lowest first, and the birefringence is their spread.", "Tensors have x along a and y in the plane of a and b, and a Born tensor is that of the atom at its site's listed position, with a row for each direction of the field.", "The listed frequencies are harmonic, at Γ and transverse, with each degenerate set given once. Stability away from Γ wasn't calculated.", "The values leave out spin–orbit coupling."], "caution": "Some of these results are doubtful; see the notes after them.", "structure": {"cell": {"a": 6.239, "b": 6.199, "c": 6.256, "beta": 113.52}, "sites": [["Rh", "4e", 0.2058, 0.0158, 0.2032], ["Sb", "4e", 0.3421, 0.6237, 0.1402], ["P", "4e", 0.1488, 0.1364, 0.8273]], "relaxed_in": "r²SCAN", "starting_structure": "a calculated one from the Alexandria database"}, "values": {"static_permittivity": 31.4, "electronic_permittivity": 23.1, "ionic_permittivity": 8.35, "refractive_index": 4.8, "principal_refractive_indices": [4.653, 4.784, 4.966], "birefringence": 0.313, "reflectance_below_the_gap": 0.429, "electronic_polarisability_Å3_per_formula_unit": 11.7, "static_permittivity_tensor": [[30.8, 0, 1.1], [0, 32.4, 0], [1.1, 0, 31.0]], "electronic_permittivity_tensor": [[22.9, 0, 0.2], [0, 24.7, 0], [0.2, 0, 21.7]], "born_charges_e": [{"site": "Rh", "mean": -5.29, "tensor": [[-5.27, -0.57, -0.43], [-0.5, -4.85, 0.41], [-0.27, 0.27, -5.73]]}, {"site": "Sb", "mean": 2.88, "tensor": [[2.62, -0.08, 0.34], [0.2, 2.86, -0.31], [-0.15, -0.01, 3.18]]}, {"site": "P", "mean": 2.4, "tensor": [[2.65, -0.47, 0.09], [-0.46, 2.0, 0.2], [0.42, -0.06, 2.55]]}], "infrared_active_frequencies_cm-1": [123, 129, 161, 185, 190, 196, 197, 204, 206, 297, 304, 344, 345, 388, 393], "permittivity_that_each_adds": [0.0, 0.68, 0.33, 1.7, 0.14, 0.6, 0.96, 0.66, 0.79, 0.04, 1.39, 0.35, 0.18, 0.11, 0.42], "other_optical_frequencies_cm-1": [98, 100, 125, 127, 154, 158, 190, 196, 203, 211, 242, 250, 281, 284, 333, 359, 381, 426], "highest_polar_longitudinal_frequency_cm-1": 405}, "ground_state": {"method": "r²SCAN", "program": "dft", "energy_above_hull_meV_per_atom": 0, "magnetic_order": "none"}, "notes_on_the_results": {"notes": ["The k-mesh may be coarse for the vibrations. It wasn't refined further, since a small error in their forces would change the static permittivity by under 4%.", "The least direct gap is only 0.57 eV in r²SCAN, whose gaps are usually too narrow, so the electronic permittivity and the figures that grow with it may be too large. In our tests r²SCAN's ε∞ was 7% above measurement in GaAs, but 29% in Cu₂O, whose band edge has d states.", "Of the 8.35 that the ions add to the mean permittivity, 1.70 comes from the vibration at 185 cm⁻¹ (kinetic energy 51% Sb and 43% Rh), 1.39 from that at 304 cm⁻¹ (83% P and 16% Rh) and 0.96 from that at 197 cm⁻¹ (72% Rh and 26% Sb). The lowest vibration that adds 0.1 or more is at 129 cm⁻¹ (78% Sb and 16% Rh), and adds 0.68. The polar vibrations' mean frequency, weighted by what each adds and taken over inverse squares, is 202 cm⁻¹.", "The lowest optical vibration's kinetic energy is 75% Sb and 17% Rh, and the highest one's 96% P.", "The structure's symmetry forbids piezoelectricity.", "The remaining notes are on the crystal's structure and ground state.", "Without spin–orbit coupling, a narrow gap in r²SCAN of a compound of Sb, Te, Hg or Tl can be too wide as well as too narrow."], "on_the_method": {"known_error": "In our tests against measurements, in r²SCAN, electronic permittivities over 5, in transition metals' compounds, were typically 16% too high (12 crystals), and static ones from 20 to 40 were 16% off (20, mostly measured at room temperature)."}}, "run_times": {"this_property": ["r²SCAN DFPT Γ-point phonons, permittivity and Born charges with their ground state (12 atoms, 180 k-points, 900-point k-mesh for the density and further k-points of its own for the field's response): 3.4 min on 16 vCPUs (AMD EPYC)."]}}